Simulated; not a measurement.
{"formula": "RbMn(CN)3", "space_group": "P2_1/c", "property": "orbital make-up of the electronic states", "method": {"name": "r²SCAN, with Löwdin's projections of the states", "program": "our DFT code", "known_error": "In our tests on 61 crystals, our DFT code and VASP agreed within 0.05 eV on a centre and 1 point on a share nine times in ten, but another choice of orbitals often changes a share by 10 to 60% of itself, and typically moves a centre by 0.1 eV, or by 0.3 for an early metal's d and 0.7 for a metal's p."}, "notes": ["Our DFT code projects the states on free atoms' orbitals, made orthogonal by Löwdin's method, and our own script averages over energy, so counts and shares are approximate.", "A shell's centre is the mean energy of the middle 80% of its filled states, over all its element's atoms, and its marks are the means around their 10% and 90% points. Its count includes its share of the bonds, so a formally empty shell has one too.", "What a shell has below the lowest energy that is counted, as in the 2s bands of N, O and F, is left out, so its count can be short.", "Energies are from the valence-band top, and states are counted down to −12 eV, or −17 for Rb 4p. A shell may have gaps between its marks, so its centre is a mean and needn't be a level. Weight in a distant band can pull a mark far out, and the centre too.", "The shares of the highest filled and the lowest empty state are means over any states that are degenerate with them. Those within 0.3 eV can differ, since a flatter band nearby can outweigh that state.", "The rest of the states lies in shells that aren't named, such as most elements' outer s, or in no orbital, as between the atoms. Most metals' empty p shells aren't projected on, so their neighbours' counts and shares take in part of that weight.", "These states are calculated without spin–orbit coupling, which would split Rb 4p.", "The remaining notes are on the crystal's structure and ground state.", "r²SCAN can choose the wrong magnetic order, or give one to a crystal that really has none."], "caution": "The crystal's structure or ground state is in some doubt; see the notes after the results.", "values": {"filled_shells": {"Rb 4p": {"electrons_per_atom": 6.0, "centre_eV": -11.04, "lower_mark_eV": -11.1, "upper_mark_eV": -11.0}, "Mn 3d": {"electrons_per_atom": 5.5, "centre_eV": -2.34, "lower_mark_eV": -5.9, "upper_mark_eV": -0.4}, "C 2p": {"electrons_per_atom": 2.5, "centre_eV": -4.77, "lower_mark_eV": -7.3, "upper_mark_eV": -3.4}, "N 2p": {"electrons_per_atom": 3.8, "centre_eV": -4.75, "lower_mark_eV": -7.5, "upper_mark_eV": -2.6}}, "shares_within_0.3_eV_of_the_valence_band_top_percent": {"Mn 3d": 70, "N 2p": 23, "C 2p": 2, "the rest": 4}, "shares_within_0.3_eV_of_the_conduction_band_bottom_percent": {"Mn 3d": 65, "N 2p": 27, "C 2p": 5, "the rest": 3}, "shares_of_the_highest_filled_state_percent": {"Mn 3d": 74, "N 2p": 20, "C 2p": 1, "the rest": 5}, "shares_of_the_lowest_empty_state_percent": {"Mn 3d": 62, "N 2p": 28, "C 2p": 7, "the rest": 3}, "other_spins_edge_below_the_valence_band_top_eV": 0.73, "other_spins_edge_above_the_conduction_band_bottom_eV": 2.25, "top_and_bottom_have_opposite_spins": false}, "structure": {"cell": {"a": 6.989, "b": 7.459, "c": 12.346, "beta": 123.81}, "sites": [["Rb", "4e", 0.2272, 0.0632, 0.7471], ["Mn", "2a", 0, 0, 0], ["Mn", "2d", 0.5, 0, 0.5], ["C", "4e", 0.2548, 0.1528, 0.4731], ["C", "4e", 0.3227, 0.7152, 0.9719], ["C", "4e", 0.3644, 0.0103, 0.3151], ["N", "4e", 0.1074, 0.2475, 0.4575], ["N", "4e", 0.2154, 0.6546, 0.4547], ["N", "4e", 0.2849, 0.0204, 0.203]], "relaxed_in": "r²SCAN", "starting_structure": "a measured one from the Crystallography Open Database"}, "ground_state": {"method": "r²SCAN", "program": "our DFT code", "energy_above_hull_meV_per_atom": 114, "magnetic_order": "ferrimagnetic"}, "notes_on_the_results": {"notes": ["The highest energy at which Rb 4p holds most of the states is −10.99 eV, and the next band begins 1.35 eV above that.", "The remaining notes are on the crystal's structure and ground state.", "Without a U, the gap in r²SCAN of a compound with moments on an open d shell can be several times too narrow."]}, "run_times": {"this_property": ["Our DFT code, r²SCAN single point with density of states (32 atoms, 60 k-points, 384-point k-mesh for the density of states, spin-polarised): 2.9 min on 16 vCPUs (AMD EPYC)."]}}